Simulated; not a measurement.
{"series": "Wet etching by HF, with 3 further water molecules: Si–OH on a siloxane cage", "what_changes": "the cage", "about": "These values are gathered from the members' own records, and the series may have further members that aren't given here. A pair of members is compared in the methods that have both. The methods disagree on it if two put it in opposite orders, each by more than any stated margin, and it's otherwise too close to tell if one is within that margin. Signs are counted likewise. A percentage is null where the mean size is within the margin. Agreement between methods doesn't show that they're right.", "quantities": [{"quantity": "the free-energy barrier at 25 °C, in kJ/mol, as the largest rise from the separate reactants, their complex or an intermediate", "methods_and_checks": ["Each cluster is a free molecule, whose name gives the bond that breaks after a dash, or as atoms 1 and 2 of its SMILES, and one step's rate isn't a film's etch rate. The functionals' values are def2-TZVPD single points by PySCF 2.15.1, in SMD water unless another continuum is named, on B3LYP-D4's structures, which a learned potential proposed, and with B3LYP-D4's vibrations. Any CCSD(T) is Psi4 1.11's DLPNO, with MP2's correction to the basis limit and ωB97M-V's solvation. The separate reactants are the cluster alone, and the etchant with its waters, each at 1 mol/L but for water, which is pure. Every method's barrier is along the path whose top is the lowest found by ωB97M-V, though it may start from a minimum beside that path, and every method's highest free energy is on that same path, which needn't be the lowest by the other methods. These calculations missed their check against measurements. ωB97M-V's barriers are 13 kJ/mol (17%) off on average for molecules in water, and order 49 of 53 clearly different pairs rightly, but its differences are about as far off as the measured ones are large. Against films' etch rates it's 27 kJ/mol (30%) off for Si, Ge and their compounds, and 44 (54%) too low for metals' oxides. It orders only 24 of 35 clear pairs of films rightly, and wrongly makes nitride faster than silica in dilute HF, and Ge slower than Si in H₂O₂."], "members": [{"member": "Si–OH at a corner of the cage Si₄O₆, whose other corners bear H", "note": "Associative.", "ωB97M-V": 44.8, "PBE0-D3(BJ)": 45.7, "r²SCAN-D4": 39.7, "LC-ωPBE-D3(BJ)": 46.4, "ωB97M-V in C-PCM": 50.8}, {"member": "Si–OH at a corner of the cube Si₈O₁₂, whose other corners bear H", "note": "Associative.", "ωB97M-V": 61.5, "PBE0-D3(BJ)": 63.5, "r²SCAN-D4": 53.2, "LC-ωPBE-D3(BJ)": 62.9, "ωB97M-V in C-PCM": 78.0}], "agreement": {"margin": 4.0, "all methods": {"on_each_member's_sign": {"agree": 2, "disagree": 0}, "on_each_pair's_order": {"agree": 1, "disagree": 0}}, "PBE0-D3(BJ) against ωB97M-V": {"on_each_member's_sign": {"agree": 2, "disagree": 0}, "on_each_pair's_order": {"agree": 1, "disagree": 0}, "mean_difference": 1.45, "mean_absolute_difference_as_percent_of_the_mean_size": 2.7, "mean_absolute_difference_in_changes_between_members_as_percent_of_their_mean_size": 6.6}, "r²SCAN-D4 against ωB97M-V": {"on_each_member's_sign": {"agree": 2, "disagree": 0}, "on_each_pair's_order": {"agree": 1, "disagree": 0}, "mean_difference": -6.7, "mean_absolute_difference_as_percent_of_the_mean_size": 12.6, "mean_absolute_difference_in_changes_between_members_as_percent_of_their_mean_size": 19.2}, "LC-ωPBE-D3(BJ) against ωB97M-V": {"on_each_member's_sign": {"agree": 2, "disagree": 0}, "on_each_pair's_order": {"agree": 1, "disagree": 0}, "mean_difference": 1.5, "mean_absolute_difference_as_percent_of_the_mean_size": 2.8, "mean_absolute_difference_in_changes_between_members_as_percent_of_their_mean_size": 1.2}, "ωB97M-V in C-PCM against ωB97M-V": {"on_each_member's_sign": {"agree": 2, "disagree": 0}, "on_each_pair's_order": {"agree": 1, "disagree": 0}, "mean_difference": 11.2, "mean_absolute_difference_as_percent_of_the_mean_size": 21.2, "mean_absolute_difference_in_changes_between_members_as_percent_of_their_mean_size": 62.9}}}, {"quantity": "the path's highest free energy above the separate reactants at 25 °C, in kJ/mol", "methods_and_checks": ["Each cluster is a free molecule, whose name gives the bond that breaks after a dash, or as atoms 1 and 2 of its SMILES, and one step's rate isn't a film's etch rate. The functionals' values are def2-TZVPD single points by PySCF 2.15.1, in SMD water unless another continuum is named, on B3LYP-D4's structures, which a learned potential proposed, and with B3LYP-D4's vibrations. Any CCSD(T) is Psi4 1.11's DLPNO, with MP2's correction to the basis limit and ωB97M-V's solvation. The separate reactants are the cluster alone, and the etchant with its waters, each at 1 mol/L but for water, which is pure. Every method's barrier is along the path whose top is the lowest found by ωB97M-V, though it may start from a minimum beside that path, and every method's highest free energy is on that same path, which needn't be the lowest by the other methods. These calculations missed their check against measurements. ωB97M-V's barriers are 13 kJ/mol (17%) off on average for molecules in water, and order 49 of 53 clearly different pairs rightly, but its differences are about as far off as the measured ones are large. Against films' etch rates it's 27 kJ/mol (30%) off for Si, Ge and their compounds, and 44 (54%) too low for metals' oxides. It orders only 24 of 35 clear pairs of films rightly, and wrongly makes nitride faster than silica in dilute HF, and Ge slower than Si in H₂O₂."], "members": [{"member": "Si–OH at a corner of the cage Si₄O₆, whose other corners bear H", "ωB97M-V": 44.8, "PBE0-D3(BJ)": 45.7, "r²SCAN-D4": 39.7, "LC-ωPBE-D3(BJ)": 46.4, "ωB97M-V in C-PCM": 50.8}, {"member": "Si–OH at a corner of the cube Si₈O₁₂, whose other corners bear H", "ωB97M-V": 61.5, "PBE0-D3(BJ)": 63.5, "r²SCAN-D4": 53.2, "LC-ωPBE-D3(BJ)": 62.9, "ωB97M-V in C-PCM": 78.0}], "agreement": {"margin": 4.0, "all methods": {"on_each_member's_sign": {"agree": 2, "disagree": 0}, "on_each_pair's_order": {"agree": 1, "disagree": 0}}, "PBE0-D3(BJ) against ωB97M-V": {"on_each_member's_sign": {"agree": 2, "disagree": 0}, "on_each_pair's_order": {"agree": 1, "disagree": 0}, "mean_difference": 1.45, "mean_absolute_difference_as_percent_of_the_mean_size": 2.7, "mean_absolute_difference_in_changes_between_members_as_percent_of_their_mean_size": 6.6}, "r²SCAN-D4 against ωB97M-V": {"on_each_member's_sign": {"agree": 2, "disagree": 0}, "on_each_pair's_order": {"agree": 1, "disagree": 0}, "mean_difference": -6.7, "mean_absolute_difference_as_percent_of_the_mean_size": 12.6, "mean_absolute_difference_in_changes_between_members_as_percent_of_their_mean_size": 19.2}, "LC-ωPBE-D3(BJ) against ωB97M-V": {"on_each_member's_sign": {"agree": 2, "disagree": 0}, "on_each_pair's_order": {"agree": 1, "disagree": 0}, "mean_difference": 1.5, "mean_absolute_difference_as_percent_of_the_mean_size": 2.8, "mean_absolute_difference_in_changes_between_members_as_percent_of_their_mean_size": 1.2}, "ωB97M-V in C-PCM against ωB97M-V": {"on_each_member's_sign": {"agree": 2, "disagree": 0}, "on_each_pair's_order": {"agree": 1, "disagree": 0}, "mean_difference": 11.2, "mean_absolute_difference_as_percent_of_the_mean_size": 21.2, "mean_absolute_difference_in_changes_between_members_as_percent_of_their_mean_size": 62.9}}}, {"quantity": "the free energy of the whole reaction with the neutral reagent, between separate molecules with no explicit water at 25 °C, in kJ/mol", "methods_and_checks": ["Each cluster is a free molecule, whose name gives the bond that breaks after a dash, or as atoms 1 and 2 of its SMILES, and one step's rate isn't a film's etch rate. The functionals' values are def2-TZVPD single points by PySCF 2.15.1, in SMD water unless another continuum is named, on B3LYP-D4's structures, which a learned potential proposed, and with B3LYP-D4's vibrations. Any CCSD(T) is Psi4 1.11's DLPNO, with MP2's correction to the basis limit and ωB97M-V's solvation. The separate reactants are the cluster alone, and the etchant with its waters, each at 1 mol/L but for water, which is pure.", "Against eight measured equilibria, ωB97M-V's net reactions are 28 kJ/mol (109%) too favourable for the four in which HF replaces a borate's OH, and 6 (47%) off on average for the rest.", "Against the NBS tables (Wagman et al., J. Phys. Chem. Ref. Data 11, Suppl. 2, 1982), ωB97M-V in SMD hydrates a lone HF 14 kJ/mol (43%) too weakly, and a water 4 kJ/mol (16%) too strongly, which by itself makes the side with HF too high."], "members": [{"member": "Si–OH at a corner of the cage Si₄O₆, whose other corners bear H", "ωB97M-V": -17.4, "PBE0-D3(BJ)": -16.5, "r²SCAN-D4": -19.9, "LC-ωPBE-D3(BJ)": -15.6, "CCSD(T)": -19.1, "ωB97M-V in C-PCM": -15.6}, {"member": "Si–OH at a corner of the cube Si₈O₁₂, whose other corners bear H", "ωB97M-V": -27.9, "PBE0-D3(BJ)": -26.7, "r²SCAN-D4": -30.3, "LC-ωPBE-D3(BJ)": -26.3, "ωB97M-V in C-PCM": -25.4}], "agreement": {"margin": 4.0, "all methods": {"on_each_member's_sign": {"agree": 2, "disagree": 0}, "on_each_pair's_order": {"agree": 1, "disagree": 0}}, "PBE0-D3(BJ) against ωB97M-V": {"on_each_member's_sign": {"agree": 2, "disagree": 0}, "on_each_pair's_order": {"agree": 1, "disagree": 0}, "mean_difference": 1.05, "mean_absolute_difference_as_percent_of_the_mean_size": 4.6, "mean_absolute_difference_in_changes_between_members_as_percent_of_their_mean_size": 2.9}, "r²SCAN-D4 against ωB97M-V": {"on_each_member's_sign": {"agree": 2, "disagree": 0}, "on_each_pair's_order": {"agree": 1, "disagree": 0}, "mean_difference": -2.45, "mean_absolute_difference_as_percent_of_the_mean_size": 10.8, "mean_absolute_difference_in_changes_between_members_as_percent_of_their_mean_size": 1.0}, "LC-ωPBE-D3(BJ) against ωB97M-V": {"on_each_member's_sign": {"agree": 2, "disagree": 0}, "on_each_pair's_order": {"agree": 1, "disagree": 0}, "mean_difference": 1.7, "mean_absolute_difference_as_percent_of_the_mean_size": 7.5, "mean_absolute_difference_in_changes_between_members_as_percent_of_their_mean_size": 1.9}, "ωB97M-V in C-PCM against ωB97M-V": {"on_each_member's_sign": {"agree": 2, "disagree": 0}, "on_each_pair's_order": {"agree": 1, "disagree": 0}, "mean_difference": 2.15, "mean_absolute_difference_as_percent_of_the_mean_size": 9.5, "mean_absolute_difference_in_changes_between_members_as_percent_of_their_mean_size": 6.7}}}]}